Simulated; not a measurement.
{"formula": "Zr2AgAl3", "space_group": "R-3m", "property": "orbital make-up of the electronic states", "method": {"name": "r²SCAN, with Löwdin's projections of the states", "program": "our DFT code", "known_error": "In our tests on 61 crystals, our DFT code and VASP agreed within 0.05 eV on a centre and 1 point on a share nine times in ten, but another choice of orbitals often changes a share by 10 to 60% of itself, and typically moves a centre by 0.1 eV, or by 0.3 for an early metal's d and 0.7 for a metal's p."}, "notes": ["Our DFT code projects the states on free atoms' orbitals, made orthogonal by Löwdin's method, and our own script averages over energy, so counts and shares are approximate.", "A shell's centre is the mean energy of the middle 80% of its filled states, over all its element's atoms, and its marks are the means around their 10% and 90% points. Its count includes its share of the bonds, so a formally empty shell has one too.", "Energies are from the Fermi level, and states are counted down to −12 eV, or −17 for Zr 4d and Al 3p. A shell may have gaps between its marks, so its centre is a mean and needn't be a level. Weight in a distant band can pull a mark far out, and the centre too.", "Densities of states are of both spins, and are converged to about 5%, except beside narrow peaks and in dips. Those at the Fermi level are averaged over about 0.1 eV, so beside a steep edge they take in its tail.", "The rest of the states lies in shells that aren't named, such as most elements' outer s, or in no orbital, as between the atoms. Most metals' empty p shells aren't projected on, so their neighbours' counts and shares take in part of that weight.", "The remaining notes are on the crystal's structure and ground state.", "r²SCAN can give a metal moments that are too large, or that the real one lacks, and can choose the wrong order."], "values": {"filled_shells": {"Zr 4d": {"electrons_per_atom": 3.1, "centre_eV": -1.6, "lower_mark_eV": -4.9, "upper_mark_eV": -0.3}, "Ag 4d": {"electrons_per_atom": 9.7, "centre_eV": -5.94, "lower_mark_eV": -6.7, "upper_mark_eV": -4.6}, "Al 3p": {"electrons_per_atom": 2.4, "centre_eV": -3.28, "lower_mark_eV": -7.2, "upper_mark_eV": -0.8}}, "states_at_the_fermi_level_per_eV_per_atom": 0.5, "mean_states_per_eV_per_atom_in_ranges_from_the_fermi_level": {"−1.5 to 0 eV": 0.65, "−0.3 to 0 eV": 0.52, "0 to 0.3 eV": 0.56, "0 to 1.5 eV": 0.39}, "shares_at_the_fermi_level_percent": {"Zr 4d": 69, "Al 3p": 18, "Ag 4d": 2, "the rest": 11}, "states_at_the_fermi_level_per_eV_per_atom_of_its_element": {"Zr 4d": 1.03, "Ag 4d": 0.073, "Al 3p": 0.18}}, "structure": {"cell": {"a": 5.387, "c": 12.812}, "sites": [["Zr", "6c", 0, 0, 0.378], ["Ag", "3a", 0, 0, 0], ["Al", "9d", 0.5, 0, 0.5]], "relaxed_in": "r²SCAN", "starting_structure": "a calculated one, made by putting other elements into a structure from the Materials Project or the Crystallography Open Database and relaxing it with the learned potential PET-OMat"}, "ground_state": {"method": "r²SCAN", "program": "our DFT code", "energy_above_hull_meV_per_atom": 7, "magnetic_order": "ferromagnetic"}, "notes_on_the_results": {"notes": ["Within 1.5 eV of the Fermi level the density of states, per eV and atom and averaged over about 0.1 eV, is highest (0.82) at −0.80 eV. Within 1.5 eV of the Fermi level it is lowest (0.25) at +1.00 eV.", "The remaining notes are on the crystal's structure and ground state.", "The crystal lies 7 meV per atom above another structure of this formula, one from our own calculations in space group P6_3/mmc."]}, "run_times": {"this_property": ["Our DFT code, r²SCAN single point with density of states, 2 runs (6 atoms, 8×8×8 k-mesh, 15×15×15 k-mesh for the density of states, spin-polarised): 22 to 24 s each on 16 vCPUs (AMD EPYC)."]}}